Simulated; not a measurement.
{"formula": "Hg3SbAsS3", "space_group": "P2_1/c", "property": "band gap", "method": {"name": "HSE06, without phonons or spin–orbit coupling, but for the values that name the coupling", "program": "dft", "known_error": "In our tests on 150 semiconductors to which it gave 1 to 4 eV, HSE06 missed the measured gap by 0.3 eV on average, and was up to about 1 eV too narrow in ionic ones."}, "notes": ["HSE06's band edges were sought on its k-mesh, at points where the ground state's bands lie at or near their edges, and where its own levels pointed to a narrower gap. So a place that symmetry doesn't fix is usually taken from those bands, and is only rough.", "The change that spin–orbit coupling makes to the gap is from HSE06 made self-consistent with it.", "Coordinates of k are in the reciprocal axes of the conventional cell."], "structure": {"cell": {"a": 11.619, "b": 4.4, "c": 19.262, "beta": 125.19}, "sites": [["Hg", "4e", 0.0553, 0.2311, 0.4249], ["Hg", "4e", 0.2029, 0.7137, 0.3127], ["Hg", "4e", 0.2998, 0.135, 0.6813], ["Sb", "4e", 0.409, 0.6885, 0.5514], ["As", "4e", 0.0942, 0.1499, 0.6916], ["S", "4e", 0.1834, 0.6096, 0.5369], ["S", "4e", 0.3114, 0.0644, 0.4306], ["S", "4e", 0.4952, 0.0517, 0.6687]], "relaxed_in": "r²SCAN+rVV10", "starting_structure": "a measured one from the Crystallography Open Database"}, "values": {"band_gap_eV": 1.97, "gap_type": "indirect", "valence_top_at": "zone-boundary point k = (0.5, 0, 0)", "conduction_bottom_at": "near k = (0.19, 0, −0.5)", "least_direct_gap_eV": 2.07, "least_direct_gap_at": "near k = (0.19, 0, −0.33)", "band_gap_with_spin_orbit_eV": 1.94, "least_direct_gap_with_spin_orbit_eV": 2.03}, "ground_state": {"method": "r²SCAN+rVV10", "program": "dft", "energy_above_hull_meV_per_atom": 0, "band_gap_eV": 1.59, "band_gap_with_spin_orbit_eV": 1.55, "magnetic_order": "none"}, "notes_on_the_results": {"notes": ["At their nearest, the two edges' k-points lie 0.19 Å⁻¹ apart."]}, "run_times": {"this_property": ["HSE06 single point with band energies, 2 runs (32 atoms): 53 s (6 k-points, bands at 3 k-points) and 73 s (10 k-points, bands at 8 k-points) on 32 vCPUs (Intel Xeon).", "HSE06+SOC single point with band energies (32 atoms, 6 k-points, bands at 3 k-points): 6.7 min on 32 vCPUs (Intel Xeon).", "Together these used 4.7 vCPU-hours."]}}